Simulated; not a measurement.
{"molecule": "SnHI3", "what": "The cross section and rate for the ionisation of hydridotriiodotin by electrons, with its polarisability, in the gas", "formula": "HI3Sn", "about": "Each species is calculated as one molecule in vacuum, in its lowest form found. Molecules are chosen to fill series, and some have never been made.", "series": ["The ions of MHI3, in the gas", "The ions of SnI3X, in the gas", "The ions of SnHX3, in the gas", "The ions of SnH₄₋ₙIₙ, in the gas", "The ions of SnHIₙ, in the gas"], "method": {"structure": "The lowest form found of the neutral, a singlet, from starts that the learned potential OrbMol-v2 proposed. It was relaxed in ωB97X-D3(BJ), in PySCF.", "cross_section": "The binary-encounter-Bethe (BEB) model of Kim and Rudd (Phys. Rev. A 50, 3954), a formula with no fitted constant, on the binding and kinetic energies of Hartree–Fock orbitals from PySCF 2.15.1. Those are in def2-TZVP. The level with the largest share (56%) of the orbital that ωB97X-D3(BJ)'s ion lacks is moved to ωB97M-V's vertical ionisation energy, as is any that lies above that, and the others keep Hartree–Fock's energies, which are often too deep. The rates depend strongly on those levels, so they're rougher than the peak. It's the total over all the ions that a collision gives, but leaves out excitation followed by autoionisation. Orbitals of like energies are listed together. Atoms beyond Ne have that basis uncontracted, and SBKJC core potentials, after Huo and Kim (Chem. Phys. Lett. 319, 576). Ionisation from those cores is left out.", "on_G₀W₀'s_levels": "The same sum, on ωB97X-D3(BJ)'s orbitals in that basis, with their binding energies from PySCF's G₀W₀ (density-fitted, by analytic continuation), and with no level moved. Each estimates a band of the photoelectron spectrum, without spin–orbit coupling, though beyond about 20 eV a real band often breaks up into satellites. Levels that DFT puts deeper than 40 eV only keep DFT's energies, and are marked so. A level's make-up is Löwdin's, in the free atoms' orbitals.", "dipole_and_polarisability": "ωB97M-V without its VV10 term, in PySCF, with all electrons in x2c-TZVPPall and diffuse functions. The polarisability is the electronic part alone, from the dipole in small static fields."}, "checks_against_measurements": ["On 13 measured peak cross sections of main-group molecules (etchants, CO2 and halides of Si, Ga, Ge and Sn), BEB on Hartree–Fock's levels is off by a mean of 1.54 Å² (20.6%), and it misses the limits that were set beforehand (20% in values, 50% in their differences, and 85% of those with the right sign). Its mean signed error is -9.8%, and its largest is 3.71 Å². Its differences between related molecules are 38% off, and 10 of the 11 that are clearly not zero have the right sign. On those 13, BEB on G₀W₀'s levels is off by 22.7%, and misses the limits too. On 7 more (alcohols, oxides of nitrogen and C2H2), which are too few to judge, the two are off by 12.5% and 20.6%, or 16.1% and 19.5% with a rough value for SiMe4.", "The rates, and the cross sections away from the peak, aren't checked.", "On 240 measured photoelectron bands up to 20 eV, of 50 small closed-shell molecules with no metal (matched in order), G₀W₀ is off by a mean of 0.24 eV (1.6%) and at most 1.0 eV, which passes the limit of 3% that was set beforehand. On 58 measured first bands of closed shells, many with heavy atoms, G₀W₀ is off by a mean of 0.15 eV (1.3%) and at most 0.5 eV, which passes the limit of 3% that was set beforehand. Radicals' aren't checked.", "On 16 measured polarisabilities (of hydrides, halides, three metallocenes and OsO4), ωB97M-V is off by a mean of 0.31 Å³ (3.6%), which passes the limit of 6% that was set beforehand, as do its trends. It had no case like this one, so this counts as unchecked."], "vertical_ionisation_energy_eV": {"ωB97M-V": 9.64, "PBE0-D3(BJ)": 9.2, "r²SCAN-D4": 9.0, "B2GP-PLYP-D3(BJ)": 9.55, "CCSD(T)": 9.54}, "Hartree–Fock_orbitals_[binding_eV,kinetic_eV,electrons]": [[10.2, 13.8, 2, "moved to the ionisation energy"], [10.4, 13.6, 4], [10.8, 12.9, 6], [12.4, 12.1, 4], [13.4, 11.6, 2], [17.8, 10.1, 2], [24.5, 10.2, 4], [25.4, 8.6, 2]], "BEB_cross_section_Å²": {"10 eV": 0.0774, "12 eV": 1.75, "15 eV": 5.59, "20 eV": 10.7, "30 eV": 16.3, "50 eV": 19.2, "70 eV": 18.8, "100 eV": 17.1, "200 eV": 12.3, "500 eV": 6.67, "1000 eV": 3.91}, "its_peak": {"eV": 54, "Å²": 19.3}, "BEB_rate_coefficient_for_Maxwellian_electrons_m³_per_s": {"kT = 2 eV": {"value": 8.8e-16, "with_the_methods'_highest_and_lowest_ionisation_energies": [8.8e-16, 1e-15]}, "kT = 3 eV": {"value": 6.7e-15, "with_the_methods'_highest_and_lowest_ionisation_energies": [6.7e-15, 7.3e-15]}, "kT = 5 eV": {"value": 3.9e-14, "with_the_methods'_highest_and_lowest_ionisation_energies": [3.9e-14, 4.1e-14]}, "kT = 10 eV": {"value": 1.7e-13, "with_the_methods'_highest_and_lowest_ionisation_energies": [1.7e-13, 1.8e-13]}}, "on_G₀W₀'s_levels": {"G₀W₀_levels_[binding_eV,kinetic_eV,electrons,make-up]": [[9.9, 13.9, 6, "99% I 5p"], [10.3, 13.1, 6, "95% I 5p"], [11.9, 12.2, 4, "74% I 5p"], [12.7, 11.7, 2, "36% I 5p, 31% Sn 5p"], [16.5, 10.3, 2, "38% Sn 5s, 23% I 5p"], [21.3, 10.5, 4, "88% I 5s"], [22.1, 8.6, 2, "76% I 5s"]], "BEB_cross_section_Å²": {"10 eV": 0.0416, "12 eV": 2.27, "15 eV": 6.57, "20 eV": 12.0, "30 eV": 18.0, "50 eV": 20.9, "70 eV": 20.3, "100 eV": 18.4, "200 eV": 13.1, "500 eV": 7.09, "1000 eV": 4.15}, "its_peak": {"eV": 52, "Å²": 21.0}, "BEB_rate_coefficient_for_Maxwellian_electrons_m³_per_s": {"kT = 2 eV": 1.1e-15, "kT = 3 eV": 8e-15, "kT = 5 eV": 4.5e-14, "kT = 10 eV": 1.9e-13}, "agreement": "Its first level, at 9.83 eV, is 1% below ωB97M-V's vertical ionisation energy without its spin–orbit shift. Its peak is 9% above that on Hartree–Fock's levels, and its rate at kT = 3 eV is 19% above theirs."}, "in_ωB97M-V": {"dipole_moment_D": 0.97, "mean_polarisability_Å³": 21.9}, "atoms_in_ωB97X-D3(BJ)_Å": "Sn 0.000 0.000 0.000; H 1.649 0.304 -0.224; I -1.073 -0.902 -2.215; I -1.248 2.198 0.695; I -0.348 -1.788 1.885", "run_times": ["ωB97X-D3(BJ) relaxations of a neutral species, with its vibrations, and its single points in four functionals and with spin–orbit coupling, and its ions at that structure, its Hartree–Fock orbitals and its dipole in small fields, in PySCF (5 atoms): 817 s on 8 vCPUs (AMD EPYC).", "ωB97X-D3(BJ) single points of a neutral and its cation, with the neutral's Hartree–Fock orbitals and G0W0 levels, in PySCF (5 atoms): 120 s on 8 vCPUs (AMD EPYC)."]}